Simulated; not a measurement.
{"formula": "MoNi12Sb3", "space_group": "P4/mmm", "property": "relaxed structure and formation energy", "method": {"name": "r²SCAN", "program": "dft", "known_error": "On magnetic metals in our tests, it missed measured formation enthalpies by 0.08 eV per atom and volumes by 2% on average. Its competing phases and elements may have used any of our builds. Put on one zero, their energies agreed within 0.13 meV per atom in nine of ten, but about one magnetic run in fifty ended in another state."}, "notes": ["A learned potential took the relaxation's first steps, and DFT finished it. No distortion of lower symmetry was looked for, except any that an order of spins or orbitals brings, so the crystal may be unstable against one.", "The values with spin–orbit coupling rest on a further run, with no atom moved and the spins started along c. All the others leave it out.", "The hull is built from a list of measured and predicted phases of these elements, in the same method. Most of those were relaxed by a learned potential and then loosely by DFT, which in a few left the potential's cell as it was.", "In our tests the cohesive energies of 22 transition metals missed by 0.4 eV per atom on average, and a compound carries its elements' errors in proportion.", "The states at the Fermi level are averaged over about 0.1 eV.", "A label such as Ni1 counts that element's sites, in the structure's order.", "The formation energy is relative to bcc Mo, ferromagnetic fcc Ni and rhombohedral Sb.", "Our list of phases has no other structure of this formula, so none was compared."], "caution": "Some of these results are doubtful; see the notes after them.", "structure": {"cell": {"a": 3.668, "c": 14.714}, "sites": [["Mo", "1a", 0, 0, 0], ["Ni", "1c", 0.5, 0.5, 0], ["Ni", "1d", 0.5, 0.5, 0.5], ["Ni", "2h", 0.5, 0.5, 0.2463], ["Ni", "4i", 0, 0.5, 0.1171], ["Ni", "4i", 0, 0.5, 0.3735], ["Sb", "1b", 0, 0, 0.5], ["Sb", "2g", 0, 0, 0.2474]], "relaxed_in": "r²SCAN", "before_relaxation": {"source": "a calculated one from the Alexandria database", "space_group": "P4/mmm", "cell": {"a": 3.705, "c": 14.889}, "sites": [["Mo", "1a", 0, 0, 0], ["Ni", "1c", 0.5, 0.5, 0], ["Ni", "1d", 0.5, 0.5, 0.5], ["Ni", "2h", 0.5, 0.5, 0.2463], ["Ni", "4i", 0, 0.5, 0.1169], ["Ni", "4i", 0, 0.5, 0.3736], ["Sb", "1b", 0, 0, 0.5], ["Sb", "2g", 0, 0, 0.2478]]}}, "values": {"formation_energy_eV_per_atom": -0.048, "energy_above_hull_meV_per_atom": 62, "cohesive_energy_eV_per_atom": 4.37, "band_gap_eV": 0.0, "states_at_fermi_level_per_eV_per_atom": 0.83, "unenhanced_sommerfeld_coefficient_mJ_per_K2_per_mol_of_atoms": 1.96, "density_g_per_cm3": 9.78, "volume_Å3_per_atom": 12.37, "magnetic_order": "ferromagnetic", "kind_of_order_is_decided_in_this_method": true, "net_moment_μB_per_formula_unit": 2.71, "formation_energy_with_spin_orbit_eV_per_atom": -0.045, "band_gap_with_spin_orbit_eV": 0.0, "states_at_fermi_level_with_spin_orbit_per_eV_per_atom": 0.84, "dimensions_of_bonding": 3, "is_polar": false, "nearest_neighbours_Å": {"Mo–Ni": 2.52, "Ni–Ni": 2.52, "Ni–Sb": 2.59}, "neighbours": {"Mo": "12 Ni (8 at 2.52 and 4 at 2.59 Å) [cuboctahedron]", "Ni1": "8 Ni at 2.52 Å and 4 Mo at 2.59 Å [cuboctahedron]", "Ni2 and Ni3": "4 Sb at 2.59 Å and 8 Ni at 2.61 to 2.64 Å [cuboctahedron]", "Ni4": "2 Mo at 2.52 Å, 8 Ni (2 at 2.52, 4 at 2.59 and 2 at 2.64 Å) and 2 Sb at 2.65 Å [cuboctahedron]", "Ni5": "8 Ni (4 at 2.59, 2 at 2.61 and 2 at 2.62 Å) and 4 Sb at 2.61 Å [cuboctahedron]", "Sb1 and Sb2": "12 Ni at 2.59 to 2.65 Å [cuboctahedron]"}, "shortest_distances_of_other_pairs_Å": {"Mo–Sb": 3.64, "Mo–Mo": 3.67, "Sb–Sb": 3.67}, "lowest_mixture_of_other_formulas": [{"formula": "NiSb", "space_group": "P6_3/mmc", "share_of_atoms": 0.375, "formation_energy_eV_per_atom": -0.255, "structure_is_from": "the Materials Project"}, {"formula": "Ni", "share_of_atoms": 0.375}, {"formula": "MoNi3", "space_group": "Pmmn", "share_of_atoms": 0.25, "formation_energy_eV_per_atom": -0.054, "structure_is_from": "the Materials Project"}], "energy_above_that_mixture_meV_per_atom": 62}, "notes_on_the_results": {"notes": ["DFT often gives a metal weak moments that the real one lacks, so this one's may not be real."]}, "run_times": {"relaxation_and_ground_state": ["The learned potential PET-OMat, first guess at the structure, which DFT may not use (16 atoms): 6 s on 4 vCPUs (AMD EPYC).", "r²SCAN single point, 2 runs (16 atoms): 15 s (256 k-points, light settings) and 18 s (50 k-points, spin-polarised) on 4 vCPUs (Intel Xeon).", "r²SCAN single point, 54 runs: from 9 s (16 atoms, 256 k-points, spin-polarised, light settings) to 7.2 min (32 atoms, 128 k-points, spin-polarised, light settings) on 16 vCPUs, summing to 59 min.", "r²SCAN relaxation (16 atoms, 196 k-points, spin-polarised, 5 steps): 23 s on 16 vCPUs (Intel Xeon).", "r²SCAN single point (32 atoms, 128 k-points, spin-polarised, light settings): 26 min on 16 vCPUs (Intel Xeon).", "r²SCAN single point with band energies (16 atoms, 1,014 k-points, bands at 123 k-points, spin-polarised): 37 s on 16 vCPUs (AMD EPYC).", "r²SCAN single point with density of states (16 atoms, 98 k-points, 784-point k-mesh for the density of states, spin-polarised): 14 s on 16 vCPUs (Intel Xeon).", "r²SCAN+SOC single point with density of states (16 atoms, 98 k-points, 784-point k-mesh for the density of states): 2.2 min on 16 vCPUs (Intel Xeon).", "Together these used 24 vCPU-hours."]}}